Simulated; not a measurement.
{"material": "Pm-3m YAg(111) on P-3m1 Sb₂Te(0001)", "family": "joints between two conductors", "design": {"substrate": "Sb2Te", "film": "YAg", "fit": 1}, "method": "One abrupt interface between two stoichiometric slabs in vacuum, at 0 K, with the film strained to the substrate. Each crystal was relaxed beforehand in r²SCAN+rVV10 in VASP. The learned potential PET-MAD ranked its faces and endings, and with D3 chose the arrangement, and but for a ferromagnet set the film's thinning and inner displacements and each slab's far face, which DFT holds as they are. r²SCAN+rVV10 in our DFT code (PAW, 480 eV, dipole correction) relaxed up to 6 Å on each side of the interface, and the same atoms of each slab alone, for up to three pairs of endings. The values are those of the pair with the highest work of separation less what its two cuts cost in the potential.", "check_against_measurements": {"summary": "The works were compared with published values for 30 pairs. The 6 pairs of solid elements, whose values rest on estimated surface energies, were 0.27 J/m² off (root mean square), but the 24 of a metal on a carbide, nitride or boride, mostly measured as liquid drops and then raised by 28% (the median by which the solid metals' calculated surface energies exceed their liquids' measured surface tensions), were 1.3 J/m² too high on average, and their differences hardly beat predicting none (1.15 against 1.26 J/m²). The work functions of 41 faces, nearly all of elements, were 0.31 eV off, and 0.11 eV too low on average. Works between other compounds, and the distance, are unchecked. About a fifth of the library was added after this comparison: most of its magnets, ordered alloys and semimetals, every crystal of over 24 atoms, and those with Pr, Nd or a noble gas.", "properties": {"work of separation": {"bar": "missed, with an error in a change of 1.18 J/m², against a bar of 0.45 and 1.44 for predicting no change", "least_change_taken_as_resolved": "1.45 J/m²"}, "contact potential": {"bar": "missed, with an error in a change of 0.41 eV, against a bar of 0.30 and 0.82 for predicting no change", "least_change_taken_as_resolved": "0.45 eV"}}}, "warnings": ["Nothing tests whether the two crystals would react, or whether this interface could be grown. Other faces, endings or oxygen contents can give very different values."], "caution": "Some of these results are doubtful; see the notes after them.", "substrate": {"formula": "Sb2Te", "space_group": "P-3m1", "lattice_lengths_A": [4.316, 4.316, 17.768], "face": "(0001)", "cells_in_the_ending": 1, "outer_planes_before_relaxing": "Te, Sb at 1.7 Å", "bare_work_function_eV": 4.4}, "film": {"formula": "YAg", "space_group": "Pm-3m", "lattice_lengths_A": [3.61, 3.61, 3.61], "face": "(111)", "cells_in_the_ending": 1, "outer_planes_before_relaxing": "Y, Ag at 1.0 Å, Y at 2.1 Å", "bare_work_function_eV": 2.58}, "fit": "3 cells of YAg(111) on 4 of Sb₂Te(0001), with [11-2] along [11-20], in 64.5 Å² and 72 atoms; the film is strained by −2.4% and −2.4% in the plane and +2.3% along its normal", "values": {"work_of_separation_J_per_m2": 2.7, "shortest_distance_across_A": 2.96, "contact_potential_eV": -1.82}, "standard_errors": {}, "definitions": {"work_of_separation_J_per_m2": "The energy to part the interface into two relaxed slabs, with the film still strained.", "shortest_distance_across_A": "The shortest distance between an atom of the substrate and one of the film.", "contact_potential_eV": "The film's work function less the substrate's, on the bare faces that join."}, "search": ["the learned potential PET-MAD, with D3's dispersion, relaxed 32 placings of 4 pairs of endings, and has a work of separation of 2.63 J/m² for this one", "Sb₂Te ends, before relaxing and in one cell of its face, in Te, Sb at 1.7 Å", "YAg ends, before relaxing and in one cell of its face, in Y, Ag at 1.0 Å, Y at 2.1 Å"], "other_endings": ["in the same DFT with Sb₂Te ending in Sb, Sb at 1.5 Å, which ranks 0.49 J/m² behind: contact potential −1.72 eV and work of separation 2.21 J/m²", "in the same DFT with YAg ending in Ag, Y at 1.0 Å, Ag at 2.1 Å, which ranks 1.18 J/m² behind: contact potential −0.85 eV and work of separation 1.51 J/m²"], "bonding": "shortest distance across 2.96 Å (Ag–Te, the film's atom first); contacts within 1.17 times their covalent radii and 0.7 Å of both atoms' shortest: Ag–Te 6.2 per nm² at 2.96–3.28 Å, Y–Te 23.2 per nm² at 2.96–3.06 Å, Y–Sb 4.6 per nm² at 3.18–3.30 Å", "structure": {"cell_A": [[8.631, 0.0, 0.0], [-4.316, 7.475, 0.0], [0.0, 0.0, 43.2]], "symbols": "Sb Sb Sb Sb Te Sb Te Sb Te Sb Sb Sb Sb Te Sb Te Sb Te Sb Sb Sb Sb Te Sb Te Sb Te Sb Sb Sb Sb Te Sb Te Sb Te Ag Y Ag Y Ag Y Ag Y Ag Y Ag Y Ag Y Ag Y Ag Y Ag Y Ag Y Ag Y Ag Y Ag Y Ag Y Ag Y Ag Y Ag Y", "substrate_atoms": 36, "positions_from_the_learned_potential_A": [[0.0, 0.0, 7.13], [0.01, 2.5, 8.64], [2.15, 1.24, 10.94], [0.0, 0.0, 12.46], [0.0, 2.49, 15.01], [2.16, 1.25, 16.7], [4.27, 7.47, 18.63], [0.79, 3.05, 21.15], [1.56, 0.5, 23.8], [-2.15, 3.74, 7.13], [-2.15, 6.24, 8.64], [-0.0, 4.98, 10.94], [-2.16, 3.74, 12.46], [-2.16, 6.23, 15.01], [0.0, 4.98, 16.7], [-2.18, 3.88, 18.67], [-1.03, 5.21, 21.08], [0.52, 5.3, 23.85], [4.32, 0.0, 7.13], [4.32, 2.5, 8.64], [6.47, 1.24, 10.94], [4.32, 0.0, 12.46], [4.32, 2.49, 15.01], [6.47, 1.25, 16.7], [0.03, 7.46, 18.56], [4.75, 2.19, 20.3], [5.58, 1.97, 23.85], [2.16, 3.74, 7.13], [2.16, 6.24, 8.64], [4.31, 4.98, 10.94], [2.16, 3.74, 12.46], [2.16, 6.23, 15.01], [4.32, 4.98, 16.7], [2.16, 3.68, 18.59], [7.35, 0.99, 21.06], [4.0, 5.08, 21.85], [5.34, 2.56, 36.07], [3.9, 5.05, 35.35], [-1.85, 5.05, 34.24], [5.34, 2.56, 33.19], [3.9, 5.05, 32.2], [-1.85, 5.05, 31.09], [5.34, 2.56, 30.02], [3.95, 5.12, 29.02], [-1.9, 5.03, 27.47], [5.17, 2.5, 26.86], [3.95, 5.1, 26.11], [-2.46, 4.96, 24.0], [1.02, 5.05, 36.07], [3.9, 0.07, 35.35], [6.78, 0.07, 34.24], [1.02, 5.05, 33.19], [3.9, 0.07, 32.2], [6.78, 0.07, 31.09], [1.02, 5.05, 30.02], [-0.4, 7.46, 28.95], [6.82, 0.03, 27.59], [1.07, 4.92, 26.84], [-0.35, 7.36, 25.85], [2.98, 7.02, 23.97], [1.02, 0.07, 36.07], [-0.41, 2.56, 35.35], [2.46, 2.56, 34.24], [1.02, 0.07, 33.19], [-0.41, 2.56, 32.2], [2.46, 2.56, 31.09], [1.02, 0.07, 30.02], [-0.49, 2.57, 28.95], [2.47, 2.61, 28.12], [1.12, 0.23, 26.81], [-0.64, 2.56, 25.89], [2.77, 3.21, 23.78]], "relaxed_positions_A": [[0.0, 0.0, 7.13], [0.01, 2.5, 8.64], [2.15, 1.24, 10.94], [0.0, 0.0, 12.46], [0.0, 2.49, 15.01], [2.16, 1.25, 16.7], [4.31, 7.44, 18.63], [0.78, 3.04, 21.19], [1.67, 0.41, 23.87], [-2.15, 3.74, 7.13], [-2.15, 6.24, 8.64], [-0.0, 4.98, 10.94], [-2.16, 3.74, 12.46], [-2.16, 6.23, 15.01], [0.0, 4.98, 16.7], [-2.18, 3.94, 18.72], [-1.02, 5.16, 21.15], [0.55, 5.36, 23.94], [4.32, 0.0, 7.13], [4.32, 2.5, 8.64], [6.47, 1.24, 10.94], [4.32, 0.0, 12.46], [4.32, 2.49, 15.01], [6.47, 1.25, 16.7], [0.05, 7.47, 18.56], [4.86, 2.15, 20.29], [5.48, 1.92, 23.93], [2.16, 3.74, 7.13], [2.16, 6.24, 8.64], [4.31, 4.98, 10.94], [2.16, 3.74, 12.46], [2.16, 6.23, 15.01], [4.32, 4.98, 16.7], [2.17, 3.7, 18.59], [7.43, 0.97, 21.05], [3.96, 5.04, 21.92], [5.32, 2.56, 36.11], [3.88, 5.05, 35.39], [-1.87, 5.05, 34.27], [5.32, 2.56, 33.22], [3.88, 5.05, 32.24], [-1.87, 5.05, 31.12], [5.32, 2.56, 30.06], [3.93, 5.12, 29.03], [-1.93, 5.0, 27.57], [5.15, 2.49, 26.92], [3.93, 5.11, 26.11], [-2.43, 4.87, 23.99], [1.01, 5.05, 36.11], [3.88, 0.06, 35.39], [6.76, 0.06, 34.27], [1.01, 5.05, 33.22], [3.88, 0.07, 32.24], [6.76, 0.07, 31.12], [1.01, 5.05, 30.06], [-0.4, 7.47, 29.04], [6.83, 0.01, 27.6], [1.03, 4.92, 26.91], [-0.36, 7.34, 25.94], [3.04, 7.08, 23.96], [1.01, 0.07, 36.11], [-0.43, 2.56, 35.39], [2.44, 2.56, 34.27], [1.01, 0.07, 33.22], [-0.43, 2.56, 32.24], [2.45, 2.56, 31.12], [1.01, 0.07, 30.06], [-0.5, 2.56, 29.02], [2.44, 2.62, 28.16], [1.13, 0.22, 26.87], [-0.69, 2.52, 26.02], [2.7, 3.2, 23.86]], "largest_force_eV_per_A": 0.024}, "notes_on_the_results": {"known_limit": "The crystals have begun to react or mix, which the values include, where atoms have lost at least half of their shortest bonds to their own crystal and are bonded to the other: 1 Te of Sb₂Te (from Sb to Y) and 1 Y of YAg (from Ag to Te). Where a line on other endings gives only their values, their warnings weren't printed. Such an ending may have a field, charge in its bands, next to no gap or rearranged atoms, as about half of those in a test of junctions did.", "warnings": ["The interface has rearranged, moving an atom of Sb in Sb₂Te by 2.5 Å. The work includes that, and another search could end elsewhere."]}, "run_times": ["structure search with the learned potential PET-MAD and D3 (72 atoms): 176 s on 16 vCPUs (AMD EPYC).", "r²SCAN+rVV10 relaxation of a slab in our DFT code, 7 runs (36 to 72 atoms): 16 to 270 s each on 16 vCPUs (AMD EPYC, Intel Xeon).", "r²SCAN+rVV10 single point of a slab in our DFT code, 7 runs (36 to 72 atoms): 17 to 414 s each on 16 vCPUs (AMD EPYC, Intel Xeon)."]}